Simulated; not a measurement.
{"formula": "TaRh2Au", "space_group": "Pmmn", "property": "Bader charges", "method": {"name": "r²SCAN, with Bader's analysis of the density", "program": "our DFT code", "known_error": "In our tests on over 100 crystals, our DFT code's and VASP's mean charges of an element differed by 0.01 e in the median, and by about 0.3 e at most, in perchlorates, where our DFT code's match a calculation with all the electrons."}, "notes": ["A Bader charge is not an oxidation state: in a salt it's usually smaller, and in an alloy it also counts how the atoms share the space.", "Our own script averages the atoms' charges, and gives any maximum of the density on a bond between two like atoms of a non-metal or metalloid to those atoms.", "Electrons between the atoms, as in an electride, count as an atom's unless the density has a maximum there.", "The values leave out spin–orbit coupling."], "values": {"mean_charges_e": {"Ta": 1.61, "Rh": -0.48, "Au": -0.64}, "mean_basin_volumes_Å3": {"Ta": 12.6, "Rh": 15.6, "Au": 17.4}}, "structure": {"origin_choice": 2, "cell": {"a": 4.467, "b": 5.768, "c": 4.754}, "sites": [["Ta", "2a", 0.25, 0.25, 0.1941], ["Rh", "4e", 0.25, 0.0035, 0.6805], ["Au", "2b", 0.25, 0.75, 0.178]], "relaxed_in": "r²SCAN", "starting_structure": "a calculated one from the Alexandria database"}, "ground_state": {"method": "r²SCAN", "program": "our DFT code", "energy_above_hull_meV_per_atom": 36, "magnetic_order": "none"}, "run_times": {"this_property": ["Our DFT code, r²SCAN single point with Bader charges (8 atoms, 672 k-points): 36 s on 4 vCPUs (Intel Xeon)."]}}